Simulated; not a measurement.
{"formula": "Y2HfS5", "space_group": "Pnma", "property": "dielectric response", "method": {"name": "r²SCAN perturbation theory, at 0 K", "program": "dft", "known_error": "In our tests against measurements, in r²SCAN, electronic permittivities over 5, in transition metals' compounds, were typically 16% too high (12 crystals), and static ones under 20 in those compounds were 13% off (10, mostly measured at room temperature)."}, "notes": ["The indices and the reflectance, at normal incidence, hold well below the gap and above the vibrations, and the polarisability is by Clausius and Mossotti's relation. A single permittivity is a mean over directions, and the single index and the reflectance follow from the mean electronic permittivity. The principal indices are listed lowest first, and the birefringence is their spread.", "Tensors have x along a and y in the plane of a and b, and a Born tensor is that of the atom at its site's listed position, with a row for each direction of the field. An element's sites are numbered in the structure's order.", "The listed frequencies are harmonic, at Γ and transverse, with each degenerate set given once. Stability away from Γ wasn't calculated.", "The values leave out spin–orbit coupling.", "The remaining notes are on the crystal's structure and ground state.", "The gap in r²SCAN is typically 20 to 30% too narrow, by our tests."], "caution": "Some of these results are doubtful; see the notes after them.", "values": {"static_permittivity": 17.8, "electronic_permittivity": 7.92, "ionic_permittivity": 9.91, "refractive_index": 2.81, "principal_refractive_indices": [2.798, 2.802, 2.844], "birefringence": 0.046, "reflectance_below_the_gap": 0.226, "electronic_polarisability_Å3_per_formula_unit": 27.0, "static_permittivity_tensor": [[18.0, 0, 0], [0, 18.7, 0], [0, 0, 16.8]], "electronic_permittivity_tensor": [[7.85, 0, 0], [0, 8.09, 0], [0, 0, 7.83]], "born_charges_e": [{"site": "Y", "mean": 3.89, "tensor": [[3.95, -0.16, 0.15], [0.11, 3.85, 0.24], [0.03, 0.3, 3.87]]}, {"site": "Hf", "mean": 4.67, "tensor": [[4.55, 0, 0.2], [0, 5.51, 0], [0.49, 0, 3.95]]}, {"site": "S1", "mean": -2.52, "tensor": [[-2.58, 0, -0.21], [0, -2.62, 0], [0.19, 0, -2.35]]}, {"site": "S2", "mean": -2.54, "tensor": [[-2.26, 0, -0.16], [0, -2.6, 0], [-0.18, 0, -2.75]]}, {"site": "S3", "mean": -2.5, "tensor": [[-2.83, 0, 0.01], [0, -2.53, 0], [0.08, 0, -2.16]]}, {"site": "S4", "mean": -2.45, "tensor": [[-2.39, -0.03, -0.42], [-0.1, -2.73, 0.43], [-0.32, 0.27, -2.22]]}], "infrared_active_frequencies_cm-1": [79, 89, 89, 110, 122, 126, 133, 144, 157, 168, 179, 181, 197, 211, 212, 214, 217, 219, 224, 227, 233, 242, 244, 256, 265, 267, 289, 290, 296, 305, 306, 337, 338, 358, 365], "permittivity_that_each_adds": [0.02, 0.05, 0.05, 0.08, 0.04, 0.28, 0.03, 0.03, 0.55, 0.01, 0.29, 0.36, 1.25, 0.25, 2.49, 0.32, 1.89, 0.32, 0.01, 0.01, 0.64, 0.21, 0.11, 0.12, 0.01, 0.0, 0.02, 0.03, 0.12, 0.22, 0.01, 0.0, 0.05, 0.0, 0.01], "other_optical_frequencies_cm-1": [70, 75, 82, 85, 86, 89, 92, 95, 103, 107, 107, 114, 115, 121, 125, 128, 134, 144, 158, 160, 162, 165, 175, 186, 186, 191, 199, 204, 204, 207, 210, 212, 214, 224, 226, 227, 240, 246, 248, 252, 254, 263, 273, 274, 279, 282, 301, 306, 309, 314, 315, 316, 325, 325, 327, 341, 350, 357], "highest_polar_longitudinal_frequency_cm-1": 367}, "structure": {"cell": {"a": 11.546, "b": 7.736, "c": 7.257}, "sites": [["Y", "8d", 0.1788, 0.0026, 0.0217], ["Hf", "4c", 0.4946, 0.25, 0.0749], ["S", "4c", 0.2069, 0.25, 0.3109], ["S", "4c", 0.3192, 0.25, 0.8326], ["S", "4c", 0.4965, 0.25, 0.4466], ["S", "8d", 0.0933, 0.0357, 0.6602]], "relaxed_in": "r²SCAN", "starting_structure": "a measured one from the Crystallography Open Database"}, "ground_state": {"method": "r²SCAN", "program": "dft", "energy_above_hull_meV_per_atom": 12, "magnetic_order": "none"}, "notes_on_the_results": {"notes": ["The k-mesh may be coarse for the vibrations. It wasn't refined further, since a small error in their forces would change the static permittivity by under 4%.", "Of the 9.91 that the ions add to the mean permittivity, 2.49 comes from the vibration at 212 cm⁻¹ (kinetic energy 76% S and 21% Y), 1.89 from that at 217 cm⁻¹ (75% S and 22% Y) and 1.25 from that at 197 cm⁻¹ (79% S and 17% Y). The lowest vibration that adds 0.1 or more is at 126 cm⁻¹ (55% Y, 34% Hf and 11% S), and adds 0.28. The polar vibrations' mean frequency, weighted by what each adds and taken over inverse squares, is 198 cm⁻¹.", "The lowest optical vibration's kinetic energy is 79% Hf and 17% S, and the highest one's 100% S.", "The structure's symmetry forbids piezoelectricity."]}, "run_times": {"this_property": ["r²SCAN DFPT Γ-point phonons, permittivity and Born charges with their ground state (32 atoms, 24 k-points, further k-points of its own for the field's response): 6.5 min on 16 vCPUs (Intel Xeon)."]}}